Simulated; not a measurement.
{"formula": "BaWO4", "space_group": "I4_1/a", "property": "point defect", "of": {"defect": "Y on Ba's site"}, "method": {"name": "r²SCAN supercell at one k-point, searched from several starting structures in PBEsol, corrected for its size, and set against HSE06's band edges", "program": "VASP 6.6.1, with our DFT code for the band edges and the permittivity, and pydefect 0.10.1 for the correction", "known_error": "Twenty donors' levels were 0.15 eV from measured ones on average, but the seven deeper than 0.1 eV were 0.4 off and the worst 1.4; formation energies were 0.5 eV off for Schottky and Frenkel pairs, nearly all in halides, and a like calculation of neutral oxygen vacancies was 0.8 eV off."}, "notes": ["Charges from +1 to −3 were calculated, in a supercell of 60 atoms whose images lie 10.9 Å apart. There, at one mean-value k-point, away from Γ, VASP relaxed 17 defect structures with PBEsol, and then, with r²SCAN, the best at each charge that the defect held. A relaxation stops, often at its first step in the second functional, once it is predicted to gain under 4 meV more in the first or 8 meV in the second, and that gain is counted. One that runs out of steps may have up to 50 meV left. The size correction (after Kumagai and Oba) uses a static permittivity of 7.6 to 9.2 by axis.", "The band edges are HSE06's, by our DFT code, 6.3 eV apart. Aligned by the mean electrostatic potential, HSE06's valence-band top lies 0.71 eV below r²SCAN's, and its conduction-band bottom 0.42 eV above r²SCAN's, whose gap is 5.19 eV with the supercell's settings. These values leave out spin–orbit coupling, which narrows the ground state's gap by 0.05 eV. Unless it is said below, a deep level stays put while those edges move, so its depth changes by that edge's shift.", "The remaining notes are on the crystal's structure and ground state.", "In a wide-gap oxide of Ti, V, Nb, Ta, Mo or W, the gap in r²SCAN is typically 0 to 15% below the measured edge of absorption, by our tests."], "caution": "Some of these results are doubtful; see the notes after them.", "values": {"stable_charges": null, "transition_levels": null}, "structure": {"origin_choice": 2, "cell": {"a": 5.644, "c": 12.683}, "sites": [["Ba", "4a", 0, 0.25, 0.125], ["W", "4b", 0, 0.25, 0.625], ["O", "16f", 0.125, 0.0197, 0.7036]], "relaxed_in": "r²SCAN", "starting_structure": "a calculated one from the Materials Project"}, "ground_state": {"method": "r²SCAN", "program": "our DFT code", "energy_above_hull_meV_per_atom": 0, "magnetic_order": "none"}, "notes_on_the_results": {"notes": ["The defect's levels aren't settled, since at a charge of −2 and −3 the whole cell rearranged. Started from the same rearrangement, the perfect supercell gains nothing that matters in PBEsol, so the rearrangement is the defect's own, and reaches too far for this cell.", "The study goes on without counting those runs of the defect, so none of the numbers below is settled. That leaves no calculated state at a charge of −2 and −3, though one there may be stable. It may lie far lower, so any formation energy below may be far too high, and any charge beyond those that were calculated is a guess. As the Fermi level rises through the gap, the defect's charge goes from +1 to 0. (+1/0) lies 4.86 eV above the valence-band top and 1.46 eV below the conduction-band bottom: its electron traps itself on a single W (one with 4 O neighbours). That comes from the closed shell's own orbital, counted from the band edge, which avoids the self-interaction that spreads such a carrier. This level moves with that edge, so HSE06's shift is no part of its depth. A missing state could only deepen the donor level.", "At a charge of +1, it has 8 O at 2.43 to 2.47 Å, where Ba had 8 O at 2.75 to 2.79 Å. At a charge of 0 the defect has the trapped electron. 68% of its orbital is on one W, with 14% in all on two O nearby. The W's 4 bonds to O, of 1.78 to 1.82 Å, lengthen by between 0.05 and 0.08 Å.", "Formation energy, not settled: −0.55 eV with the Fermi level in mid-gap (−3.70 eV at the valence-band top and 1.15 eV at the conduction-band bottom), under the conditions of growth that favour the defect most, with chemical potentials, counted from the elements at 0 K, of −5.48 eV for Y and −4.64 eV for Ba, in equilibrium with elemental W, solid BaW₃O₉ from Alexandria and solid Y₂WO₆ from the Materials Project. Where the energy is below zero, the defect would form until it had moved the Fermi level.", "At a charge of 0 the defect can capture a hole from the valence-band top, which frees 4.86 eV. Its luminescence isn't settled, since its levels aren't, so these numbers are only for information. The atoms then move, by 3.0 amu^½ Å in mass-weighted distance, and give 1.22 eV to phonons, so the emission peaks at 3.64 eV. Of that relaxation, 0.31 eV is the correction for the cell's size, mostly for the ions' polarisation beyond it. The motion and its forces are only those within the cell. By the forces that set off that motion, the phonons' mean energy is 72 meV, and so the Huang–Rhys factor is 17. That makes the band 0.70 eV wide at half its height in the cold, and 0.74 eV at 300 K. The two states' parabolas cross 2.7 eV up, which is the classical barrier to capture without light. Any error in HSE06's gap passes into these energies.", "At a charge of −2 and −3 at least one starting structure didn't settle, or rearranged the whole cell, and is left out. At a charge of −1 the extra electrons spread widely from each of the search's usual starting structures that settled in PBEsol, whose conduction band lies too low. So four distorted starting structures were relaxed again at a k-point where that band lies 0.05 eV higher. The lowest structure that kept those electrons localised was relaxed in r²SCAN at the usual k-point, and kept them there too.", "These further numbers aren't settled. States at a charge of −2 and −3 aren't counted, since the whole cell rearranged. If they are counted, then by r²SCAN's own states, at +1, 0, −1, −2 and −3, without the trapped one, (−1/−2) lies 0.17 eV below the conduction-band bottom, and the uncounted state at a charge of −3 misses being stable by 0.16 eV.", "Places off the site weren't searched at a charge of +1, and so small an ion may lie lower at one. Only the nearest neighbours are listed, so longer bonds may be left out.", "The remaining notes are on the crystal's structure and ground state.", "The crystal's relaxation began in space group C2/c with 12 atoms in the primitive cell, and ended within 0.03 Å of the higher symmetry of space group I4_1/a."]}, "run_times": {"this_property": ["Our DFT code, r²SCAN single point, 2 runs (12 atoms): 8 s (45 k-points) and 17 s (180 k-points) on 4 vCPUs (AMD EPYC).", "Our DFT code, HSE06 single point with band energies (12 atoms, 32 k-points, bands at 6 k-points): 72 s on 16 vCPUs (AMD EPYC).", "Our DFT code, r²SCAN single point with band energies (12 atoms, 112 k-points, bands at 4 k-points): 10 s on 4 vCPUs (AMD EPYC).", "Our DFT code, r²SCAN DFPT Γ-point phonons, permittivity and Born charges with their ground state (12 atoms, 45 k-points, further k-points of its own for the field's response): 12 s on 16 vCPUs (AMD EPYC).", "pydefect, finite-size charge corrections, 27 runs: 1 to 3 s each on 4 vCPUs (AMD EPYC), summing to 57 s.", "Its runs, timed or not, include those on the perfect crystal, and any on an element, but not those behind its hull of competing phases."]}}